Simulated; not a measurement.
{"formula": "Ba2FePdO6", "space_group": "Fm-3m", "property": "plasma frequency and Fermi velocity", "method": {"name": "r²SCAN+U (U = 2.5 eV on Fe)", "program": "The DFT code and BoltzTraP2 26.3.1", "known_error": "In our tests on 28 metals, its plasma frequencies missed the measured ones by 13% in the median and were mostly too high, most of all in the magnets Fe and FeSn, at 1.7 and 2.6 times the measured."}, "notes": ["BoltzTraP2 interpolated the bands from 663 irreducible k-points. The sums over the Fermi surface are at 300 K, without spin–orbit coupling. The plasma frequency is Drude's, unscreened. All electrons are taken to have one mean free path λ, which isn't calculated. Correlations that make electrons heavier are left out.", "These figures depend on the U, and this method can leave a real Mott insulator metallic.", "These are the figures of the magnetic order that is given, and can change much with that order.", "The remaining notes are on the crystal's structure and ground state.", "r²SCAN+U can choose the wrong magnetic order, or give one to a crystal that really has none."], "caution": "The crystal's structure or ground state is in some doubt; see the notes after the results.", "values": {"plasma_frequency_eV": 1.18, "rms_fermi_velocity_1e5_m_per_s": 1.24, "resistivity_times_mean_free_path_1e-16_ohm_m2": 45.9, "spin_polarisation_of_current_percent": -100}, "structure": {"cell": {"a": 8.029}, "sites": [["Ba", "8c", 0.25, 0.25, 0.25], ["Fe", "4a", 0, 0, 0], ["Pd", "4b", 0.5, 0.5, 0.5], ["O", "24e", 0.2493, 0, 0]], "relaxed_in": "r²SCAN+U (U = 2.5 eV on Fe)", "starting_structure": "a calculated one from the Alexandria database"}, "ground_state": {"method": "r²SCAN+U", "program": "dft", "energy_above_hull_meV_per_atom": 75, "magnetic_order": "ferrimagnetic", "kind_of_order_is_decided_in_this_method": null}, "notes_on_the_results": {"notes": ["The mean plasma frequency is 0.03 eV for the majority spin and 1.18 eV for the minority spin, which add in squares. In these sums the two spins have 0.00 and 0.45 states per eV and atom. With one relaxation time, the current's spin polarisation is 100%, in favour of the minority spin.", "The remaining notes are on the crystal's structure and ground state.", "The Pd ions lie on a symmetry axis and, by a rough count from the net moment, may have their d level partly filled. Uniform strains that split it led to no clearly lower state, but no run started from a Jahn–Teller distortion that alternates from ion to ion. So r²SCAN+U could have missed a gap that needs such a distortion, or an order of the orbitals or charges.", "In its magnetic order, a distortion shifts atoms by up to 0.02 Å, which is averaged out in the structure that is given.", "The crystal comes out as a metal with its U, which suits insulators: a U favours moments, and an order of charges or orbitals that would open a gap can be missed.", "An antiferromagnet with a longer period may be lower."]}, "run_times": {"this_property": ["r²SCAN+U single point with band energies, 8 runs (20 atoms, 392 k-points, spin-polarised): from 57 s (bands at 35 k-points) to 4.7 min (bands at 332 k-points) on 16 vCPUs (Intel Xeon), summing to 18 min.", "BoltzTraP2, band interpolation and Boltzmann transport, 4 runs (20 atoms): from 6 s (18 bands, 213 irreducible k-points) to 11 s (18 bands, 663 irreducible k-points) on 4 vCPUs (AMD EPYC), summing to 32 s.", "Together these used 4.8 vCPU-hours."]}}